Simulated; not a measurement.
{"formula": "Y2NiCu2", "space_group": "C2/m", "property": "relaxed structure and formation energy", "method": {"name": "r²SCAN", "program": "dft", "known_error": "On alloys and other crystals with few anions or none in our tests, it missed measured formation enthalpies by 0.05 eV per atom and volumes by 1.5% on average. Its competing phases and elements may have used any of our builds. Put on one zero, their energies agreed within 0.13 meV per atom in nine of ten, but about one magnetic run in fifty ended in another state."}, "notes": ["A learned potential took the relaxation's first steps, and DFT finished it. No distortion of lower symmetry was looked for, except any that an order of spins or orbitals brings, so the crystal may be unstable against one.", "The hull is built from a list of measured and predicted phases of these elements, in the same method. Most of those were relaxed by a learned potential and then loosely by DFT, which in a few left the potential's cell as it was.", "In our tests the cohesive energies of 22 transition metals missed by 0.4 eV per atom on average, and a compound carries its elements' errors in proportion.", "The states at the Fermi level are averaged over about 0.1 eV.", "A label such as Y1 counts that element's sites, in the structure's order.", "The formation energy is relative to hcp Y (ferromagnetic in r²SCAN, unlike the real metal; the moments lower that metal by about 40 meV per Y atom), ferromagnetic fcc Ni and fcc Cu.", "Our list of phases has no other structure of this formula, so none was compared."], "structure": {"cell": {"a": 10.053, "b": 3.933, "c": 10.734, "beta": 116.25}, "sites": [["Y", "4i", 0.0347, 0, 0.3496], ["Y", "4i", 0.1996, 0, 0.1205], ["Ni", "4i", 0.2763, 0, 0.6733], ["Cu", "4i", 0.3621, 0, 0.4318], ["Cu", "4i", 0.4873, 0, 0.1128]], "relaxed_in": "r²SCAN", "before_relaxation": {"source": "a calculated one from the Alexandria database", "space_group": "C2/m", "cell": {"a": 9.958, "b": 3.943, "c": 10.709, "beta": 113.97}, "sites": [["Y", "4i", 0.0151, 0, 0.3414], ["Y", "4i", 0.1953, 0, 0.1205], ["Ni", "4i", 0.2864, 0, 0.6735], ["Cu", "4i", 0.3509, 0, 0.4435], ["Cu", "4i", 0.4815, 0, 0.1119]]}}, "values": {"formation_energy_eV_per_atom": -0.278, "energy_above_hull_meV_per_atom": 18, "cohesive_energy_eV_per_atom": 4.41, "band_gap_eV": 0.0, "states_at_fermi_level_per_eV_per_atom": 0.58, "unenhanced_sommerfeld_coefficient_mJ_per_K2_per_mol_of_atoms": 1.37, "density_g_per_cm3": 6.35, "volume_Å3_per_atom": 19.03, "magnetic_order": "none", "dimensions_of_bonding": 3, "is_polar": false, "nearest_neighbours_Å": {"Ni–Cu": 2.38, "Y–Ni": 2.82, "Y–Cu": 2.88}, "neighbours": {"Y1": "4 Ni (2 at 2.82, 1 at 3.03 and 1 at 3.24 Å), 7 Cu at 2.88 to 3.08 Å and 2 Y at 3.52 and 3.59 Å", "Y2": "6 Cu at 2.88 to 3.08 Å, 2 Ni at 2.89 Å and 6 Y (1 at 3.52, 1 at 3.69 and 4 at 3.73 Å)", "Ni": "4 Cu (2 at 2.38, 1 at 2.47 and 1 at 3.07 Å) and 6 Y at 2.82 to 3.24 Å", "Cu1": "3 Ni (2 at 2.38 and 1 at 3.07 Å), 1 Cu at 2.50 Å and 6 Y (2 at 2.88, 3 at 3.00 and 1 at 3.01 Å)", "Cu2": "1 Ni at 2.47 Å, 1 Cu at 2.55 Å (Ni–Cu–Cu 115°) and 7 Y (2 at 2.88, 1 at 2.93 and 4 at 3.08 Å)"}, "shortest_distances_of_other_pairs_Å": {"Ni–Ni": 3.93}, "lowest_mixture_of_other_formulas": [{"formula": "YCu2", "space_group": "Imma", "share_of_atoms": 0.6, "formation_energy_eV_per_atom": -0.244, "structure_is_from": "the Materials Project"}, {"formula": "YNi", "space_group": "Pnma", "share_of_atoms": 0.4, "formation_energy_eV_per_atom": -0.374, "structure_is_from": "the Materials Project"}], "energy_above_that_mixture_meV_per_atom": 18}, "notes_on_the_results": {"notes": ["No lower state came from starting with parallel spins."]}, "run_times": {"relaxation_and_ground_state": ["The learned potential PET-OMat, first guess at the structure, which DFT may not use (10 atoms): 10 s on 4 vCPUs (Intel Xeon).", "r²SCAN single point, 2 runs (10 atoms): 17 s (200 k-points, light settings) and 24 s (48 k-points, spin-polarised) on 4 vCPUs (Intel Xeon).", "r²SCAN single point, 3 runs (10 atoms): from 9 s (540 k-points) to 11 s (200 k-points, spin-polarised, light settings) on 16 vCPUs (AMD EPYC), summing to 30 s.", "r²SCAN relaxation (10 atoms, 240 k-points, 8 steps): 21 s on 16 vCPUs (AMD EPYC).", "r²SCAN single point with band energies (10 atoms, 240 k-points, bands at 315 k-points): 14 s on 16 vCPUs (AMD EPYC).", "Together these used 21 vCPU-minutes."]}}